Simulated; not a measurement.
{"formula": "MgGa2O4", "space_group": "P4_122", "property": "point defect", "of": {"defect": "Ga vacancy", "site": ["Ga", "4b", 0.5, 0.2427, 0]}, "method": {"name": "HSE06 supercell at one k-point, with the atoms held where r²SCAN left them after a search in PBEsol, and corrected for its size", "program": "VASP 6.6.1, with our DFT code for the band gap and the permittivities, and pydefect 0.10.1 for the correction", "known_error": "This sort of defect wasn't checked systematically, but donors' levels deeper than 0.1 eV were 0.3 eV from measured ones on average, and anion vacancies' 0.5 eV; it binds localised holes less deeply than our study in r²SCAN, by up to 2 eV in the widest gaps."}, "notes": ["At a charge of −1 or above, the vacancy's holes can bond the anions around it in many ways. So further starting structures brought those anions together, or moved one towards the empty site. The most promising new structures, if any, were also relaxed in r²SCAN, and count where it finds them clearly lower. A still lower one isn't ruled out.", "Only the nearest neighbours are listed, so longer bonds may be left out.", "The remaining notes are on the crystal's structure and ground state.", "The gap in r²SCAN is typically 20 to 30% too narrow, by our tests."], "caution": "Some of these results are doubtful; see the notes after them.", "values": {"host_band_gap_eV": 4.76, "stable_charges": null, "transition_levels": [{"charges": "+3/-2", "above_valence_band_eV": null, "below_conduction_band_eV": null}, {"charges": "-2/-3", "above_valence_band_eV": 2.57, "below_conduction_band_eV": 2.18}]}, "structure": {"cell": {"a": 5.849, "c": 8.264}, "sites": [["Mg", "4a", 0, 0.2448, 0], ["Ga", "4b", 0.5, 0.2427, 0], ["Ga", "4c", 0.2533, 0.2533, 0.375], ["O", "8d", 0.0106, 0.2579, 0.751], ["O", "8d", 0.258, 0.4865, 0.9899]], "relaxed_in": "r²SCAN", "starting_structure": "a calculated one from the Open Quantum Materials Database"}, "ground_state": {"method": "r²SCAN", "program": "our DFT code", "energy_above_hull_meV_per_atom": 0, "magnetic_order": "none"}, "notes_on_the_results": {"notes": ["Charges from +3 to −3 were calculated, in a supercell of 112 atoms whose images lie 11.7 Å apart. There, at one mean-value k-point, away from Γ, VASP relaxed 54 defect structures with PBEsol, and then, with r²SCAN, the best at each charge that the defect held. A relaxation stops, often at its first step in the second functional, once it is predicted to gain under 4 meV more in the first or 8 meV in the second, and that gain is counted. One that runs out of steps may have up to 50 meV left. The size correction (after Kumagai and Oba) uses a static permittivity of 9.5 to 9.6 by axis. Of two sites it is on the one that is lowest at a charge of −3, by 0.30 eV in PBEsol. Its other charges were started only there, and on another site its levels may differ.", "VASP then ran HSE06 on four of the defect's structures and on the perfect cell, with the atoms held. Those are the states that were stable in r²SCAN or might become so, and the hybrid hasn't tested any other charge. The valence-band top is the perfect cell's highest level, moved by r²SCAN's step from its k-point to the true top, and the gap of 4.8 eV is HSE06's by our DFT code.", "As the Fermi level rises through the gap, the defect's charge seems to go from +3 to −2, then −3. (+3/−2) isn't settled: at a charge of +2, no state was found that holds its electron, but with a calculated band mass of 0.3 free-electron masses that would be bound too tightly for a hydrogen-like model. The charge of +3 may not be stable at all, since the state at a charge of −1 may lie lower. The charge of −2 may not be stable at all, since the state at a charge of +1 may lie lower. (−2/−3) lies 2.57 eV above the valence-band top and 2.18 eV below the conduction-band bottom.", "Counting from the valence-band top, the study from r²SCAN's energies, in the same gap, has (+3/−2) unsettled at 0.99 eV; (−2/−3) at 3.24 eV. That study's energy at a charge of −2 isn't plain r²SCAN's, whose self-interaction tends to spread a carrier. The trapped hole's energy is taken from its orbital, as calculated in the same structure without that carrier. Not all of that study's levels are settled.", "At a charge of −3, its 6 nearest O (at first 1.96 to 2.01 Å away) move about 0.2 Å outwards. At a charge of −2, with one unpaired electron and 72% of the atoms' spin on one O, its 6 nearest O (at first 1.96 to 2.01 Å away) move about 0.15 Å outwards. At a charge of +3, one O atom nearby moves 1.7 Å, into the empty site, and then has 2 O at 1.43 to 1.52 Å, and 5 atoms have between them formed 3 O–O bonds of 1.43 to 1.52 Å.", "At a charge of +3, HSE06 leaves a force of 1.2 eV/Å, net of any in the perfect cell, on an atom, so that state might gain up to some tenths of an eV by relaxing. With self-interaction taken out, the study in r²SCAN traps a hole 3.24 eV from the valence-band top, at a charge of −2. Methods can differ by half an eV or more on such a carrier, even on one structure.", "These further numbers aren't settled. By HSE06's own states, at +3, −2 and −3, (+3/−2) lies 1.21 eV above the valence-band top.", "The study in r²SCAN has these doubts, which the hybrid hasn't tested. With the Fermi level at the conduction-band bottom, Mg on Ga's site and a distant vacancy of Mg together cost 1.8 eV less, so there this vacancy may turn into such a pair.", "HSE06 often makes so wide a gap too narrow, by a few tenths of an eV or, in the widest, by over 2 eV, so levels may lie further from one edge or both than is given, and one just inside the true gap may be missed."]}, "run_times": {"this_property": ["Our DFT code, r²SCAN single point (28 atoms, 36 k-points): 18 s on 4 vCPUs (AMD EPYC).", "Our DFT code, HSE06 single point (28 atoms, 32 k-points): 75 s on 16 vCPUs (AMD EPYC).", "Our DFT code, r²SCAN single point with band energies (28 atoms, 64 k-points, bands at 4 k-points): 19 s on 4 vCPUs (Intel Xeon).", "Our DFT code, r²SCAN DFPT Γ-point phonons, permittivity and Born charges with their ground state (28 atoms, 36 k-points, further k-points of its own for the field's response): 76 s on 16 vCPUs (AMD EPYC).", "pydefect, finite-size charge corrections, 71 runs: 2 to 4 s each on 4 vCPUs, summing to 2.8 min.", "Its runs, timed or not, include those on the perfect crystal, and the semilocal search for the defect's structures."]}}